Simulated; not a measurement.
{"material": "amorphous SiO₂/largely crystalline HfO₂ with an oxide layer of 75% Sc and 25% La", "family": "dipole layers between amorphous silica and largely crystalline hafnia", "design": {"dopant": "La", "codopant": "Sc", "share": 75}, "added_cations_1e14_per_cm2": {"La": 1.81, "Sc": 5.44}, "method": "Learned potentials made this structure. NEP89 quenched the two films, and PET-MAD relaxed them, and then, with every mass set to 25 u, melted the middle of the stack at 5000 K, held it at 3200 K for 4.5 ps, cooled it to 1400 K in 9 ps and then to 100 K, and relaxed it. r²SCAN at 500 eV (PAW, Γ point, dipole correction) then relaxed it for up to 12 steps, towards 0.12 eV/Å. Atoms tagged 0 stayed where the potentials put them, and those tagged 2 moved as one body. The undoped stacks' and crystalline oxides' values were calculated beforehand in the DFT code, with the same PAW files. A threshold shift is the vacuum step of a blank, which is the same stack with a layer of HfO₂, less this stack's.", "check_against_measurements": "This method missed its check: for six elements, differences between mean shifts were 0.32 V off, where 0.25 was allowed and predicting no change gives 0.44. That supports a large change's direction, and not its size. The other quantities are unchecked. Measured with Sc alone, in other stacks: −0.05 V for a whole film of its oxide, with fixed charge taken out (Adachi et al., ECS Transactions 11(4), 157, 2007).", "limits": "There is no silicon channel, gate metal or fixed charge, and the layer was put at the interface by hand. The potentials have no explicit long-range electrostatics. PET-MAD's energies favour large dipoles more than r²SCAN's do, so it probably exaggerates differences between layers. The slab's free faces can set its gap. The melt's height is fixed by an assumed volume for each oxide, which the added thickness mostly repeats.", "note": "This is one small glass. Its step scatters from glass to glass by 0.6 to 1.2 V, depending on the layer, so only the mean of many is a prediction. A state's shares are as the DFT code divides it among the atoms, and another division would give other shares.", "zero_of_the_shifts": "The blank only adds HfO₂ to HfO₂, which should shift nothing, yet its vacuum step lies 0.26 ± 0.05 V from that of the stack with no layer, for an unknown cause. So the zero of these shifts is unsure by about that much, and those from the blank were mostly more negative than the measured ones.", "threshold_shift_of_all_cells_V": {"mean": -0.344, "standard_error": 0.061, "cells": 128, "mean_from_the_stack_with_no_layer": -0.079}, "r2SCAN": {"vacuum_step_hafnia_less_silica_eV": -0.817, "slab_gap_eV": 3.678, "highest_filled_state_shares": {"O": 0.95, "Si": 0.0, "Hf": 0.04, "Sc": 0.0, "La": 0.0}, "lowest_empty_state_shares": {"O": 0.3, "Si": 0.01, "Hf": 0.07, "Sc": 0.57, "La": 0.05}, "threshold_shift_V": -1.023, "largest_force_left_eV_per_angstrom": 0.073, "dopants": {"La": {"effective_coordination_number": 3.77, "oxygen_bond_angstrom": 2.358, "share_of_its_oxygens_on_Si": 0.38, "share_of_its_oxygens_on_Hf": 0.75}, "Sc": {"effective_coordination_number": 4.62, "oxygen_bond_angstrom": 2.06, "share_of_its_oxygens_on_Si": 0.45, "share_of_its_oxygens_on_Hf": 0.73}}, "Si_O_Si_bridges": 39, "oxygens_on_one_Si": 18, "O_O_bonds": 0}, "structure_from_the_learned_potentials": {"cell_angstrom": [10.5, 10.5, 29.0], "elements": "O Si O Si O O Si Si O Si O Si O O O O Si O O O O Si Si O O O Si O O O O O Si O O O O Si O O O O Si O O Si Si Si O O O Si O O Si O O O O O O Si Si O O O O O Si Si Si Si O Hf O O Hf O O O Hf Hf O O O Hf O Hf O Hf O O Hf O O O O Hf O O O O O Hf Hf O O Hf Hf O O Hf Hf O Hf O O Hf O O O O O O O O Hf O Hf O Hf O O O O O O Hf O O O Hf Hf Hf Sc O Sc O Sc O O La O O O Sc Sc O Sc O O La O O", "tags": "00111000011111000101011110011001010101110110101111110011011000000000001111222222211212111121222212111111212122222222212111122221112212121111211111111111111111111111", "positions_angstrom": [[10.264, 2.8, 5.422], [2.263, 7.018, 6.966], [5.07, 7.18, 15.678], [0.968, 4.187, 16.514], [1.696, 8.328, 10.521], [3.798, 2.827, 8.211], [10.419, 5.594, 7.462], [8.931, 3.667, 5.93], [3.517, 6.931, 5.963], [4.746, 6.273, 16.998], [4.527, 1.192, 10.059], [3.908, 2.655, 9.792], [8.544, 4.163, 11.94], [4.092, 9.031, 9.826], [2.628, 7.058, 8.547], [5.298, 7.05, 7.787], [6.586, 6.3, 8.379], [3.026, 2.606, 13.15], [7.691, 7.498, 8.444], [8.865, 6.467, 10.599], [1.378, 5.684, 6.783], [10.413, 0.322, 12.474], [5.865, 0.084, 12.664], [9.251, 2.547, 9.984], [0.452, 0.123, 10.968], [4.754, 1.205, 6.27], [3.985, 2.627, 6.607], [6.107, 10.036, 11.122], [9.426, 1.251, 17.779], [5.816, 10.239, 8.24], [1.142, 0.468, 6.052], [6.188, 1.658, 12.845], [9.658, 3.0, 8.492], [4.332, 1.582, 15.697], [2.437, 2.69, 6.058], [2.506, 4.899, 12.206], [10.167, 6.987, 8.238], [8.798, 5.801, 12.047], [4.733, 3.893, 10.402], [10.075, 3.833, 17.292], [7.506, 3.908, 5.144], [10.182, 5.978, 12.898], [5.171, 10.231, 9.789], [3.308, 9.922, 7.362], [0.522, 3.242, 12.012], [5.055, 7.336, 6.2], [0.62, 9.412, 9.924], [9.055, 7.449, 9.317], [6.272, 5.846, 9.897], [9.255, 1.503, 12.405], [9.592, 8.848, 9.864], [5.042, 5.422, 10.904], [1.452, 8.335, 6.458], [1.031, 9.946, 8.458], [3.119, 7.746, 9.924], [2.474, 2.718, 10.521], [5.306, 8.948, 5.976], [3.903, 6.585, 10.723], [5.49, 5.266, 12.437], [5.923, 6.235, 5.334], [10.247, 4.506, 8.644], [1.723, 9.815, 7.037], [6.281, 4.722, 5.905], [6.855, 5.044, 7.395], [4.933, 3.802, 5.977], [8.547, 2.899, 7.313], [9.44, 5.187, 6.24], [0.447, 2.175, 7.907], [0.943, 2.064, 6.337], [4.836, 10.209, 6.934], [2.15, 3.361, 11.974], [9.518, 2.888, 11.559], [5.999, 6.148, 18.03], [9.297, 0.646, 19.688], [0.63, 6.405, 23.792], [0.625, 8.847, 23.854], [9.38, 2.459, 23.431], [2.376, 6.454, 21.834], [4.126, 6.404, 23.791], [2.377, 1.206, 21.85], [2.376, 7.7, 23.423], [3.049, 0.916, 14.208], [3.597, 6.978, 17.963], [9.376, 9.179, 22.041], [9.688, 9.631, 13.332], [5.879, 2.459, 23.432], [4.072, 0.215, 20.229], [10.048, 7.301, 19.86], [7.836, 6.704, 15.901], [2.388, 5.616, 19.242], [5.874, 6.458, 21.833], [0.581, 4.796, 15.055], [0.629, 5.041, 22.316], [2.377, 3.924, 22.034], [7.628, 8.847, 23.856], [0.628, 3.603, 23.85], [7.906, 2.273, 19.788], [9.377, 7.702, 23.424], [7.731, 5.037, 20.23], [1.459, 7.549, 19.417], [7.506, 10.323, 20.221], [2.61, 3.428, 19.005], [2.076, 0.834, 18.155], [8.984, 8.097, 16.989], [4.127, 10.293, 22.332], [0.064, 2.488, 19.836], [9.38, 6.454, 21.837], [0.608, 0.946, 16.609], [7.628, 10.295, 22.334], [5.879, 3.929, 22.036], [7.629, 1.161, 23.809], [2.378, 2.456, 23.432], [0.627, 10.293, 22.332], [9.381, 3.925, 22.032], [7.631, 5.041, 22.313], [0.631, 1.16, 23.808], [4.125, 8.845, 23.852], [8.42, 2.776, 16.434], [4.129, 1.159, 23.807], [8.037, 4.055, 14.943], [1.782, 2.768, 16.269], [1.763, 5.253, 17.377], [5.252, 2.736, 18.752], [5.878, 9.183, 22.044], [7.631, 3.604, 23.846], [5.878, 1.21, 21.85], [5.877, 7.701, 23.423], [10.264, 7.345, 15.557], [5.946, 1.043, 19.684], [7.137, 1.411, 15.734], [4.127, 5.04, 22.315], [2.376, 9.179, 22.041], [9.303, 6.484, 18.299], [9.378, 1.206, 21.851], [0.712, 10.496, 20.258], [7.626, 6.406, 23.787], [4.213, 5.164, 20.106], [9.19, 5.747, 14.797], [0.431, 5.219, 20.107], [2.065, 7.735, 13.833], [4.127, 3.602, 23.848], [9.172, 3.915, 19.302], [6.042, 4.62, 19.222], [1.896, 1.806, 19.905], [5.766, 0.104, 16.183], [4.425, 4.676, 16.598], [0.822, 8.946, 14.595], [2.064, 10.27, 15.683], [6.663, 7.725, 14.678], [9.786, 1.712, 15.262], [5.418, 10.43, 18.043], [5.844, 3.581, 13.843], [9.419, 8.994, 18.851], [9.994, 9.759, 16.11], [7.85, 6.426, 13.252], [3.7, 2.936, 17.293], [8.515, 0.06, 14.814], [1.25, 0.484, 13.367], [1.603, 5.945, 13.553], [7.614, 3.898, 17.889], [7.416, 9.189, 16.077], [3.045, 9.205, 18.779], [6.749, 9.689, 13.736], [4.334, 10.323, 13.231]]}, "structure_after_r2SCAN": {"cell_angstrom": [10.5, 10.5, 29.0], "elements": "O Si O Si O O Si Si O Si O Si O O O O Si O O O O Si Si O O O Si O O O O O Si O O O O Si O O O O Si O O Si Si Si O O O Si O O Si O O O O O O Si Si O O O O O Si Si Si Si O Hf O O Hf O O O Hf Hf O O O Hf O Hf O Hf O O Hf O O O O Hf O O O O O Hf Hf O O Hf Hf O O Hf Hf O Hf O O Hf O O O O O O O O Hf O Hf O Hf O O O O O O Hf O O O Hf Hf Hf Sc O Sc O Sc O O La O O O Sc Sc O Sc O O La O O", "tags": "00111000011111000101011110011001010101110110101111110011011000000000001111222222211212111121222212111111212122222222212111122221112212121111211111111111111111111111", "positions_angstrom": [[10.264, 2.8, 5.422], [2.263, 7.018, 6.966], [5.106, 7.272, 15.509], [1.028, 4.237, 16.316], [1.691, 8.326, 10.517], [3.798, 2.827, 8.211], [10.419, 5.594, 7.462], [8.931, 3.667, 5.93], [3.517, 6.931, 5.963], [4.812, 6.351, 16.821], [4.539, 1.202, 10.066], [3.894, 2.651, 9.787], [8.525, 4.162, 11.893], [4.073, 9.058, 9.816], [2.628, 7.058, 8.547], [5.298, 7.05, 7.787], [6.586, 6.3, 8.379], [2.991, 2.663, 13.07], [7.691, 7.498, 8.444], [8.85, 6.421, 10.513], [1.378, 5.684, 6.783], [10.419, 0.336, 12.412], [5.875, 0.131, 12.562], [9.214, 2.528, 9.959], [0.485, 0.158, 10.921], [4.754, 1.205, 6.27], [3.985, 2.627, 6.607], [6.152, 10.027, 11.054], [9.512, 1.323, 17.601], [5.816, 10.239, 8.24], [1.142, 0.468, 6.052], [6.196, 1.697, 12.718], [9.658, 3.0, 8.492], [4.399, 1.685, 15.502], [2.437, 2.69, 6.058], [2.439, 4.92, 12.016], [10.167, 6.987, 8.238], [8.787, 5.795, 11.967], [4.69, 3.903, 10.398], [10.13, 3.924, 17.099], [7.506, 3.908, 5.144], [10.183, 6.014, 12.777], [5.166, 10.241, 9.771], [3.308, 9.922, 7.362], [0.482, 3.214, 11.968], [5.055, 7.336, 6.2], [0.627, 9.414, 9.918], [9.058, 7.462, 9.298], [6.259, 5.829, 9.888], [9.22, 1.478, 12.361], [9.602, 8.842, 9.884], [5.024, 5.423, 10.9], [1.452, 8.335, 6.458], [1.031, 9.946, 8.458], [3.12, 7.76, 9.919], [2.434, 2.678, 10.461], [5.306, 8.948, 5.976], [3.924, 6.622, 10.721], [5.459, 5.273, 12.435], [5.923, 6.235, 5.334], [10.247, 4.506, 8.644], [1.723, 9.815, 7.037], [6.281, 4.722, 5.905], [6.855, 5.044, 7.395], [4.933, 3.802, 5.977], [8.547, 2.899, 7.313], [9.44, 5.187, 6.24], [0.447, 2.175, 7.907], [0.943, 2.064, 6.337], [4.836, 10.209, 6.934], [2.102, 3.371, 11.886], [9.476, 2.873, 11.53], [6.062, 6.268, 17.856], [9.344, 0.726, 19.502], [0.675, 6.495, 23.588], [0.67, 8.937, 23.65], [9.424, 2.549, 23.227], [2.421, 6.544, 21.63], [4.17, 6.494, 23.587], [2.422, 1.297, 21.646], [2.421, 7.79, 23.219], [3.078, 0.962, 14.091], [3.637, 7.038, 17.756], [9.421, 9.269, 21.837], [9.713, 9.61, 13.223], [5.924, 2.549, 23.228], [4.115, 0.294, 20.018], [10.106, 7.383, 19.677], [7.872, 6.777, 15.757], [2.446, 5.69, 19.026], [5.918, 6.548, 21.629], [0.629, 4.841, 14.862], [0.674, 5.132, 22.112], [2.422, 4.015, 21.83], [7.673, 8.937, 23.652], [0.672, 3.694, 23.646], [7.963, 2.342, 19.577], [9.422, 7.793, 23.22], [7.774, 5.118, 20.036], [1.511, 7.629, 19.191], [7.55, 10.392, 20.018], [2.662, 3.509, 18.803], [2.138, 0.946, 17.962], [9.023, 8.167, 16.835], [4.172, 10.383, 22.128], [0.122, 2.579, 19.645], [9.425, 6.545, 21.633], [0.672, 1.001, 16.426], [7.673, 10.385, 22.13], [5.924, 4.019, 21.833], [7.673, 1.252, 23.605], [2.422, 2.547, 23.228], [0.672, 10.384, 22.129], [9.426, 4.015, 21.828], [7.675, 5.131, 22.109], [0.675, 1.25, 23.604], [4.17, 8.935, 23.648], [8.48, 2.819, 16.291], [4.173, 1.249, 23.603], [8.078, 4.109, 14.825], [1.831, 2.816, 16.073], [1.851, 5.3, 17.153], [5.302, 2.814, 18.566], [5.923, 9.273, 21.84], [7.676, 3.694, 23.643], [5.923, 1.301, 21.646], [5.921, 7.791, 23.219], [10.315, 7.384, 15.428], [5.992, 1.11, 19.474], [7.18, 1.48, 15.578], [4.172, 5.131, 22.111], [2.421, 9.27, 21.837], [9.353, 6.55, 18.133], [9.423, 1.296, 21.647], [0.769, 10.583, 20.049], [7.67, 6.496, 23.583], [4.26, 5.246, 19.893], [9.226, 5.79, 14.687], [0.487, 5.308, 19.909], [2.112, 7.786, 13.668], [4.171, 3.692, 23.644], [9.232, 4.01, 19.127], [6.104, 4.709, 19.01], [1.945, 1.895, 19.715], [5.816, 0.14, 15.963], [4.531, 4.743, 16.43], [0.882, 8.964, 14.484], [2.164, 10.274, 15.578], [6.708, 7.762, 14.508], [9.833, 1.77, 15.104], [5.472, 10.519, 17.822], [5.862, 3.577, 13.84], [9.477, 9.067, 18.676], [10.053, 9.82, 15.961], [7.852, 6.463, 13.147], [3.757, 2.991, 17.132], [8.56, 0.116, 14.676], [1.233, 0.526, 13.333], [1.618, 6.003, 13.38], [7.673, 3.983, 17.713], [7.472, 9.261, 15.938], [3.064, 9.291, 18.545], [6.746, 9.767, 13.661], [4.336, 10.365, 13.096]]}, "run_times": ["melt and quench of 2 cells with the learned potential PET-MAD, 64 runs (164 atoms): 1,986 to 5,424 s each on 4 vCPUs (AMD EPYC, Intel Xeon).", "r²SCAN relaxation, 128 runs (164 atoms): 110 to 802 s each on 16 vCPUs (AMD EPYC, Intel Xeon).", "HSE06 single point, 4 runs (164 atoms): 373 to 626 s each on 16 vCPUs (AMD EPYC, Intel Xeon)."]}